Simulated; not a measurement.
{"step": "Ir(MeCp)(cod)* + O* → Ir(MeCp)* + cyclo[CH(O)CH2CH2CHCHCH2CH2CH]*", "covered_by": "O*, 14 in the cell, or 7.7 a nm²", "abbreviations": {"MeCp": "methylcyclopentadienyl, C6H7", "cod": "1,5-cyclooctadiene, C8H12"}, "face": "Ir(211)", "about": "Part of a network of reactions for the thermal atomic layer deposition of Ir on itself. The slab was cut from the crystal at rev-vdW-DF2's lattice (a = 3.859 Å), and is 8.5 Å thick, with its lowest 50% of atoms held. It has (111) terraces three atoms wide, between (100) steps. In rev-vdW-DF2's tests of this slab with Cl, CO and an adatom, a finer k-mesh than the energies' moved an energy of adsorption by up to 0.008 eV (0.4%), a wider cell (where the site was the same) by 0.009 eV (0.5%), and more held layers by 0.02 eV (1.2%), where the percentages are of those energies' mean size.", "method": "Plane-wave PAW DFT in our DFT code. rev-vdW-DF2 made the structures and vibrations, from starts that learned potentials proposed, and r²SCAN+rVV10, optB88-vdW and RPBE are single points on those structures. optB88-vdW is close kin to rev-vdW-DF2, so their agreement shows little. RPBE has no dispersion, so it binds large fragments too weakly, to the slab and to each other. A star marks what is adsorbed. Energies are electronic, with no zero-point energy unless they say so. PET-MAD ran with D3 dispersion. The slab is Ir120, with its lowest 60 atoms held, in a cell of 1.82 nm² by 30 Å, with a dipole correction. Its k-mesh is 2×2 shifted for structures and 2×2 shifted for energies, which are extrapolated from a Gaussian smearing of 0.2 eV. Each energy had a search for lower electronic states. rev-vdW-DF2's also tested for a magnet, and the other methods have spin only where it found one. In a bond or a structure the slab's atoms are marked (s) and the layer's (l), and z is from the slab's highest atom under the layer alone. Atoms count as bonded within 1.22 times the sum of their covalent radii plus 0.1 Å, and hollows of different stacking aren't told apart. Wavenumbers are with the slab held still, so by the reduced mass the stretch of a bond to one of its atoms is too low, by up to about half where that atom is much the lighter. The layer is held still too, so the stretch of a heavy atom's bond to one of its light atoms can be several times too low. The layer's copies are spectators, and whatever the equation names is added to them. Every structure has that same count, which stay whole on the slab but are arranged anew, and its energy is taken against the layer alone, as its own search arranged it, which needn't be the lowest way. What is added can squeeze the spectators into the rest of a small cell, which can cost more than on a wide face at this coverage. Only a metal atom that is added, bare or in a complex, may bond to spectators, and not if one of its ligands is their like. Any other bond to one counts as another species, and so as another step. Whether such a layer would form, or last at a process's temperature, isn't tested here. Each reactant and product is at its lowest found, in a cell of its own with the whole layer. But Ir(MeCp)(cod)* was sought by landing the free molecule, so a lower form may lie behind a barrier. A path may pass through such a form, and the values still count from the given one.", "the_layer_alone_in_rev-vdW-DF2": {"copies_by_their_bonds": {"O to 2 Ir": 10, "O to 3 Ir": 4}}, "search": "The learned potential PET-MAD began 64 scans, tried tops in 96 further arrangements of the spectators, and refined the lowest. DFT tried 2 of its lowest paths, and a lower one may exist. Moves between sites, of the spectators too, are taken to be faster than the step.", "known_errors": ["Against 15 barriers of small molecules on Ru, Rh, Ir and NiAl, derived from measurements (three are those of functionals that match molecular beams, one of them RPBE), the mean absolute error was 0.41 eV (46% of the mean size) in rev-vdW-DF2, 0.50 (55%) in r²SCAN+rVV10, 0.35 (39%) in optB88-vdW and 0.16 (18%) in RPBE. On average rev-vdW-DF2 put the 7 from the gas 0.56 eV (77%) too low, the 5 splittings on the surface 0.29 eV (31%) too low and the 3 recombinations 0.28 eV (22%) too high. In rev-vdW-DF2, 29 differences between them of over 0.2 eV (0.87 on average) were 58% off, and 86% had the right sign. So rev-vdW-DF2 missed our pass mark (0.2 eV and 25%, with differences under 50% off and 85% right in sign). RPBE met it. Trends between faces are barely tested. No measured case had a halogen, a precursor or a large ligand, or was on Mo or a silicide.", "In all 26 whole reactions that were checked against tabulated enthalpies (of metal halides, carbonyls and RuO₄), all four methods put the way from the gaseous precursor to the film too far uphill, by a mean 1.6 to 1.9 eV a molecule (47% to 57% of the mean size). Their spread doesn't show this error, and how it's shared among the steps is unknown.", "That check is of clean faces. Among spectators only two values were checked, water's binding among O on Ru and CO's barrier to burning among O on Rh (with 0.44 of a layer, against the measured 0.5), and the mean absolute error was 0.18 eV (20% of the mean size) in rev-vdW-DF2, 0.33 (37%) in r²SCAN+rVV10, 0.18 (21%) in optB88-vdW and 0.27 (30%) in RPBE. These are too few for a pass.", "A lower arrangement may exist. A fragment that is no step's reactant has seldom had such a start.", "Of 161 random states and tops on covered faces, a search twice as long from another seed found one lower by over 0.1 eV for 29 (18%), by 1.12 eV at most, and only a higher one for 25. It found one for 1 of the 2 that had none.", "In 14 random cases with no spin in the narrower cells, VASP's r²SCAN+rVV10 gave the saddles' heights over their two ends within 0.008 eV of this program's on average (1.0% of their mean size), and 0.04 eV at worst."], "outcome": "On the lowest proposed path DFT couldn't converge this step's saddle, so the barrier is only an estimate, which may be too high or too low. The top is no stationary point: DFT relaxed it with its reacting coordinates held where PET-MAD's path was highest, and with springs on any other bond within the adsorbate that was about to part. Its distances from the slab were held too, as a first relaxation slid away from that point or was otherwise unsound. ", "in_rev-vdW-DF2": {"apart": {"Ir(MeCp)(cod)*": "C to 1 Ir", "O*": "O to 3 Ir"}, "at_the_top": {"bonds_to_the_slab_Å": {"Ir1–Ir(s)": [2.74, 2.84], "O35–Ir(s)": [1.86, 1.97]}, "own_bonds_Å": {"Ir1–C6": 2.32, "C2–C6": 1.49, "Ir1–C7": 2.23, "C6–C7": 1.43, "Ir1–C9": 2.21, "C7–C9": 1.44, "Ir1–C11": 2.25, "C9–C11": 1.43, "Ir1–C13": 2.29, "C6–C13": 1.43, "C11–C13": 1.43, "C15–C17": 1.37, "C17–C19": 1.49, "C19–C22": 1.54, "C22–C25": 1.5, "C25–C27": 1.39, "C27–C29": 1.5, "C15–C32": 1.49, "C29–C32": 1.55}, "bader_charge_e": 0.38, "bader_charges_e": {"Ir1": 0.42, "C2": 0.04, "C6": -0.03, "C7": -0.08, "C9": -0.07, "C11": -0.04, "C13": -0.07, "C15": -0.07, "C17": -0.04, "C19": 0.04, "C22": 0.04, "C25": -0.07, "C27": -0.05, "C29": 0.04, "C32": 0.05, "O35": -0.81}, "work_function_eV": {"the_layer_alone": 6.82, "with_it": 4.22}, "wavenumbers_cm-1": "125i 90i 35 45 54 65 90 105 112 126 129 140 163 186 199 214 238 251 265 304 317 330 336 348 413 436 481 501 516 536 615 636 652 682 756 776 803 821 823 836 845 855 859 873 890 899 919 953 960 973 983 994 999 1015 1018 1034 1052 1071 1094 1146 1163 1173 1217 1220 1222 1222 1241 1280 1287 1323 1331 1338 1358 1371 1375 1382 1385 1405 1419 1427 1432 1440 1464 1470 1510 1555 2902 2919 2934 2951 2958 2968 2993 2995 3016 3023 3030 3036 3042 3054 3099 3112 3140 3152 3164", "to_the_nearest_spectators_Å": ["H23–O(l) 2.06", "H12–O(l) 2.08", "H21–O(l) 2.11"]}}, "notes": ["Ir(MeCp)(cod)* is bound differently on the clean face (Ir to 4 Ir; C to 1 Ir (×6)), so the two faces' values are of unlike states.", "Some of the clean face's values are from a cell of another width.", "The two faces' tops are bound in unlike ways, so their difference includes a change of path."], "doubts": ["Some of these results are doubtful; see the notes after them."], "notes_on_the_results": {"doubts": ["In rev-vdW-DF2 1 of 5 starts of Ir(MeCp)(cod)* didn't stay as they were. The lowest of those became Ir(cod)* + (MeCp)*, 0.62 eV below the given state, which may be short-lived.", "Ir(MeCp)(cod)* on the clean face has a ring that lies on the slab, and holds its Ir by only one carbon, so it's well on the way to splitting."]}, "run_times": ["a search for a fragment's layers with the learned potential PET-MAD (158 atoms): 4,424 s on 16 vCPUs (AMD EPYC).", "anneals by molecular dynamics, and relaxations with a learned potential, and not DFT (134 atoms): 85 s on one shared H100.", "relaxations with a learned potential, and not DFT (134 atoms): 1 s on one shared H100.", "rev-vdW-DF2 relaxation of a slab in our DFT code, 4 runs (134 atoms): 183 to 268 s each on 16 vCPUs (AMD EPYC, Intel Xeon).", "rev-vdW-DF2 single point on a slab in our DFT code, with a search for lower electronic states, 4 runs (134 to 169 atoms): 190 to 1,810 s each on 16 vCPUs (AMD EPYC, Intel Xeon).", "a search for a fragment's poses with the learned potential PET-MAD (154 atoms): 2,899 s on 16 vCPUs (Intel Xeon).", "a search for a step's saddles with the learned potential PET-MAD, 2 runs (155 to 169 atoms): 7,567 to 11,334 s each on 16 vCPUs (AMD EPYC).", "a search for a fragment's poses among spectators with the learned potential PET-MAD (168 atoms): 2,429 s on 16 vCPUs (AMD EPYC).", "rev-vdW-DF2 search for a saddle and its ends in our DFT code, with the learned potential PET-MAD choosing the steps (169 atoms): 38,016 s on 16 vCPUs (Intel Xeon).", "r²SCAN+rVV10 single point on a slab in our DFT code, with a search for lower electronic states, 2 runs (134 to 169 atoms): 558 to 590 s each on 16 vCPUs (Intel Xeon).", "optB88-vdW single point on a slab in our DFT code, with a search for lower electronic states, 2 runs (134 to 169 atoms): 206 to 315 s each on 16 vCPUs (AMD EPYC, Intel Xeon).", "RPBE single point on a slab in our DFT code, with a search for lower electronic states, 2 runs (134 to 169 atoms): 120 to 356 s each on 16 vCPUs (Intel Xeon).", "rev-vdW-DF2 relaxation of a held top in our DFT code, with the learned potential PET-MAD choosing the steps (169 atoms): 527 s on 16 vCPUs (Intel Xeon).", "rev-vdW-DF2 force constants of an adsorbate by finite differences in our DFT code, 6 runs (169 atoms): 1,922 to 5,011 s each on 16 vCPUs (AMD EPYC, Intel Xeon)."]}